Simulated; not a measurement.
{"series": "Capture at the levels of C_O–Ca_Al in α-Al₂O₃", "what_changes": "the charge", "about": "These values are gathered from the members' own records, and the series may have further members that aren't given here. A pair of members is compared in the methods that have both. The methods disagree on it if two put it in opposite orders, each by more than any stated margin, and it's otherwise too close to tell if one is within that margin. Signs are counted likewise. A percentage is null where the mean size is within the margin. Agreement between methods doesn't show that they're right.", "quantities": [{"quantity": "the level above the valence band, in eV", "methods_and_checks": ["DFT, in supercells of 120 to 224 sites, with the screened hybrid HSE06, r²SCAN with 1/ε∞ of exact exchange (DD-r²SCAN), the middle-range hybrid HISS and plain r²SCAN. Each has its own band edges and its own curves, along the line between the two charges' minima. A small v is a vacancy. HSE06's levels passed their lab check, missing 55 measured ones, mostly in Si, Ge and GaN, by 0.13 eV on average (10% of the gap), while HISS's and r²SCAN's failed it. HSE06's differences within a host missed by 0.14 eV, nearly their own mean size, its only three in oxides were about 0.4 eV too shallow, and no gate oxide or silicon nitride was checked."], "members": [{"member": "(+2/+1)", "note": "Its own record has further notes. In C_O–Ca_Al(+2), C has left its site. In C_O–Ca_Al(+1), C has left its site. Its +2 is a form that was reached from a neighbouring charge, 0.74 eV (9% of the gap) under the search's, and other members may have such a form uncounted. The search for starts, in HSE06 or r²SCAN, met a state well under its own lowest C_O–Ca_Al(+2), at this charge or another, in which the host had rearranged further or another defect had formed. That state wasn't taken as a start.", "HSE06": 3.07, "DD-r²SCAN": 4.17, "HISS": 3.69, "r²SCAN": 2.22}, {"member": "(+1/0)", "note": "0 is never the stable charge. Its own record has further notes. In C_O–Ca_Al(+1), C has left its site.", "HSE06": 4.27, "DD-r²SCAN": 5.23, "HISS": 4.91, "r²SCAN": 3.27}, {"member": "(-1/-2)", "note": "Its own record has further notes.", "HSE06": 4.69, "DD-r²SCAN": 5.86, "HISS": 5.4, "r²SCAN": 3.95}], "agreement": {"margin": 0.03, "all methods": {"on_each_member's_sign": {"agree": 3, "disagree": 0}, "on_each_pair's_order": {"agree": 3, "disagree": 0}}, "DD-r²SCAN against HSE06": {"on_each_member's_sign": {"agree": 3, "disagree": 0}, "on_each_pair's_order": {"agree": 3, "disagree": 0}, "mean_difference": 1.08, "mean_absolute_difference_as_percent_of_the_mean_size": 26.8, "mean_absolute_difference_in_changes_between_members_as_percent_of_their_mean_size": 13.0}, "HISS against HSE06": {"on_each_member's_sign": {"agree": 3, "disagree": 0}, "on_each_pair's_order": {"agree": 3, "disagree": 0}, "mean_difference": 0.657, "mean_absolute_difference_as_percent_of_the_mean_size": 16.4, "mean_absolute_difference_in_changes_between_members_as_percent_of_their_mean_size": 5.6}, "r²SCAN against HSE06": {"on_each_member's_sign": {"agree": 3, "disagree": 0}, "on_each_pair's_order": {"agree": 3, "disagree": 0}, "mean_difference": -0.863, "mean_absolute_difference_as_percent_of_the_mean_size": 21.5, "mean_absolute_difference_in_changes_between_members_as_percent_of_their_mean_size": 16.0}}}, {"quantity": "the mean of the two charges' relaxation energies, in eV", "methods_and_checks": ["DFT, in supercells of 120 to 224 sites, with the screened hybrid HSE06, r²SCAN with 1/ε∞ of exact exchange (DD-r²SCAN), the middle-range hybrid HISS and plain r²SCAN. Each has its own band edges and its own curves, along the line between the two charges' minima. A small v is a vacancy. These missed their lab check: 20 in HSE06, mostly in GaN, were too large by 0.17 eV on average (53% of their mean), as an offset and not a factor, though changes within a host were good to 28%."], "members": [{"member": "(+2/+1)", "note": "Its own record has further notes. In C_O–Ca_Al(+2), C has left its site. In C_O–Ca_Al(+1), C has left its site. Its +2 is a form that was reached from a neighbouring charge, 0.74 eV (9% of the gap) under the search's, and other members may have such a form uncounted.", "HSE06": 2.39, "DD-r²SCAN": 2.55, "HISS": 2.55, "r²SCAN": 2.32}, {"member": "(+1/0)", "note": "0 is never the stable charge. Its own record has further notes. In C_O–Ca_Al(+1), C has left its site.", "HSE06": 2.98, "DD-r²SCAN": 3.18, "HISS": 3.22, "r²SCAN": 2.86}, {"member": "(-1/-2)", "note": "Its own record has further notes.", "HSE06": 1.37, "DD-r²SCAN": 1.45, "HISS": 1.46, "r²SCAN": 1.33}], "agreement": {"margin": 0.03, "all methods": {"on_each_member's_sign": {"agree": 3, "disagree": 0}, "on_each_pair's_order": {"agree": 3, "disagree": 0}}, "DD-r²SCAN against HSE06": {"on_each_member's_sign": {"agree": 3, "disagree": 0}, "on_each_pair's_order": {"agree": 3, "disagree": 0}, "mean_difference": 0.147, "mean_absolute_difference_as_percent_of_the_mean_size": 6.5, "mean_absolute_difference_in_changes_between_members_as_percent_of_their_mean_size": 7.5}, "HISS against HSE06": {"on_each_member's_sign": {"agree": 3, "disagree": 0}, "on_each_pair's_order": {"agree": 3, "disagree": 0}, "mean_difference": 0.163, "mean_absolute_difference_as_percent_of_the_mean_size": 7.3, "mean_absolute_difference_in_changes_between_members_as_percent_of_their_mean_size": 9.3}, "r²SCAN against HSE06": {"on_each_member's_sign": {"agree": 3, "disagree": 0}, "on_each_pair's_order": {"agree": 3, "disagree": 0}, "mean_difference": -0.0767, "mean_absolute_difference_as_percent_of_the_mean_size": 3.4, "mean_absolute_difference_in_changes_between_members_as_percent_of_their_mean_size": 5.0}}}, {"quantity": "the classical barrier to capturing an electron, in eV, where the level is in the gap and the curves give one under 2.5", "methods_and_checks": ["DFT, in supercells of 120 to 224 sites, with the screened hybrid HSE06, r²SCAN with 1/ε∞ of exact exchange (DD-r²SCAN), the middle-range hybrid HISS and plain r²SCAN. Each has its own band edges and its own curves, along the line between the two charges' minima. A small v is a vacancy. These missed their lab check: half of 16 in HSE06 were 0.12 to 2.3 eV where the measured activation energy is under 0.09, so a high one doesn't show that the real capture is slow."], "members": [{"member": "(+2/+1)", "note": "Its own record has further notes. In C_O–Ca_Al(+2), C has left its site. In C_O–Ca_Al(+1), C has left its site. Its +2 is a form that was reached from a neighbouring charge, 0.74 eV (9% of the gap) under the search's, and other members may have such a form uncounted. HSE06's is over 2.5.", "r²SCAN": 2.35}, {"member": "(+1/0)", "note": "0 is never the stable charge. Its own record has further notes. In C_O–Ca_Al(+1), C has left its site. In HSE06 and r²SCAN the carrier moves to other atoms on the way to the conduction band, and the curves follow it."}, {"member": "(-1/-2)", "note": "Its own record has further notes.", "HSE06": 0.75, "DD-r²SCAN": 1.39, "HISS": 1.13, "r²SCAN": 0.63}]}, {"quantity": "the classical barrier to capturing a hole, in eV, where the level is in the gap and the curves give one under 2.5", "methods_and_checks": ["DFT, in supercells of 120 to 224 sites, with the screened hybrid HSE06, r²SCAN with 1/ε∞ of exact exchange (DD-r²SCAN), the middle-range hybrid HISS and plain r²SCAN. Each has its own band edges and its own curves, along the line between the two charges' minima. A small v is a vacancy. These missed their lab check: half of 16 in HSE06 were 0.12 to 2.3 eV where the measured activation energy is under 0.09, so a high one doesn't show that the real capture is slow."], "members": [{"member": "(+2/+1)", "note": "Its own record has further notes. In C_O–Ca_Al(+2), C has left its site. In C_O–Ca_Al(+1), C has left its site. Its +2 is a form that was reached from a neighbouring charge, 0.74 eV (9% of the gap) under the search's, and other members may have such a form uncounted.", "HSE06": 0.33, "DD-r²SCAN": 1.29, "HISS": 0.69, "r²SCAN": 0.03}, {"member": "(+1/0)", "note": "0 is never the stable charge. Its own record has further notes. In C_O–Ca_Al(+1), C has left its site.", "HSE06": 0.5, "HISS": 0.87, "r²SCAN": 0.08}, {"member": "(-1/-2)", "note": "Its own record has further notes. HSE06's and r²SCAN's rest on an extended curve.", "HSE06": 2.46, "r²SCAN": 1.64}], "agreement": {"margin": 0.03, "all methods": {"on_each_member's_sign": {"agree": 2, "disagree": 0}, "on_each_pair's_order": {"agree": 3, "disagree": 0}}, "r²SCAN against HSE06": {"on_each_member's_sign": {"agree": 2, "disagree": 0}, "on_each_pair's_order": {"agree": 3, "disagree": 0}, "mean_difference": -0.513, "mean_absolute_difference_as_percent_of_the_mean_size": 46.8, "mean_absolute_difference_in_changes_between_members_as_percent_of_their_mean_size": 24.4}, "HISS against HSE06": {"on_each_member's_sign": {"agree": 2, "disagree": 0}, "on_each_pair's_order": {"disagree": 0}, "mean_difference": 0.365, "mean_absolute_difference_as_percent_of_the_mean_size": 88.0, "mean_absolute_difference_in_changes_between_members_as_percent_of_their_mean_size": 5.9}}}]}